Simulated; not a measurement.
{"formula": "YMgPdGa", "space_group": "F-43m", "property": "Bader charges", "method": {"name": "r²SCAN, with Bader's analysis of the density", "program": "our DFT code", "known_error": "In our tests on over 100 crystals, our DFT code's and VASP's mean charges of an element differed by 0.01 e in the median, and by about 0.3 e at most, in perchlorates, where our DFT code's match a calculation with all the electrons."}, "notes": ["A Bader charge is not an oxidation state: in a salt it's usually smaller, and in an alloy it also counts how the atoms share the space.", "Our own script averages the atoms' charges, and gives any maximum of the density on a bond between two like atoms of a non-metal or metalloid to those atoms.", "Electrons between the atoms, as in an electride, count as an atom's unless the density has a maximum there."], "values": {"mean_charges_e": {"Y": 1.58, "Mg": 1.54, "Pd": -1.76, "Ga": -1.37}, "mean_basin_volumes_Å3": {"Y": 15.3, "Mg": 6.5, "Pd": 29.0, "Ga": 27.2}}, "structure": {"cell": {"a": 6.781}, "sites": [["Y", "4a", 0, 0, 0], ["Mg", "4b", 0.5, 0.5, 0.5], ["Pd", "4c", 0.25, 0.25, 0.25], ["Ga", "4d", 0.75, 0.75, 0.75]], "relaxed_in": "r²SCAN", "starting_structure": "a calculated one from the Alexandria database"}, "ground_state": {"method": "r²SCAN", "program": "our DFT code", "energy_above_hull_meV_per_atom": 97, "magnetic_order": "none"}, "run_times": {"this_property": ["Our DFT code, r²SCAN single point with Bader charges (4 atoms, 14×14×14 k-mesh): 22 s on 4 vCPUs (Intel Xeon)."]}}